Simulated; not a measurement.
{"step": "C2H2* → CHC* + H*", "covered_by": "O*, 20 in the cell, or 13.7 a nm²", "face": "θ-CuAl₂(001)", "about": "Part of a network of reactions for the thermal atomic layer deposition of CuAl2 on itself. The slab was cut from the crystal at rev-vdW-DF2's lattice (a = 6.044, c = 4.870 Å), and is 7.1 Å thick, with its lowest 55% of atoms held and Al outermost. In rev-vdW-DF2 it had the lowest surface energy of 29 endings of 9 low-index faces that aren't polar, each in its smallest cell, at chemical potentials midway between those of the film's equilibria with its two neighbouring solids. In rev-vdW-DF2's tests of this slab with Cl, CO and an adatom, a finer k-mesh than the energies' moved an energy of adsorption by up to 0.07 eV (5.8%), a wider cell (where the site was the same) by 0.02 eV (1.8%), and more held layers by 0.10 eV (8.0%), where the percentages are of those energies' mean size. The film is taken to be this form of the crystal, though it may grow in another, or be amorphous.", "method": "Plane-wave PAW DFT in our DFT code. rev-vdW-DF2 made the structures and vibrations, from starts that learned potentials proposed, and r²SCAN+rVV10, optB88-vdW and RPBE are single points on those structures. optB88-vdW is close kin to rev-vdW-DF2, so their agreement shows little. RPBE has no dispersion, so it binds large fragments too weakly, to the slab and to each other. A star marks what is adsorbed. Energies are electronic, with no zero-point energy unless they say so. PET-MAD ran with D3 dispersion. The slab is Al64Cu24, with its lowest 48 atoms held, in a cell of 1.46 nm² by 22.5 Å, with a dipole correction. Its k-mesh is 3×3 for structures and 3×3 for energies, which are extrapolated from a Gaussian smearing of 0.2 eV. Each energy had a search for lower electronic states. rev-vdW-DF2's also tested for a magnet, and the other methods have spin only where it found one. In a bond or a structure the slab's atoms are marked (s) and the layer's (l), and z is from the slab's highest atom under the layer alone. Atoms count as bonded within 1.22 times the sum of their covalent radii plus 0.1 Å, and hollows of different stacking aren't told apart. Wavenumbers are with the slab held still, so by the reduced mass the stretch of a bond to one of its atoms is too low, by up to about half where that atom is much the lighter. The layer is held still too, so the stretch of a heavy atom's bond to one of its light atoms can be several times too low. The layer's copies are spectators, and whatever the equation names is added to them. Every structure has that same count, which stay whole on the slab but are arranged anew, and its energy is taken against the layer alone, as its own search arranged it, which needn't be the lowest way. What is added can squeeze the spectators into the rest of a small cell, which can cost more than on a wide face at this coverage. Only a metal atom that is added, bare or in a complex, may bond to spectators, and not if one of its ligands is their like. Any other bond to one counts as another species, and so as another step. Whether such a layer would form, or last at a process's temperature, isn't tested here. Each reactant and product is at its lowest found, in a cell of its own with the whole layer.", "the_layer_alone_in_rev-vdW-DF2": {"copies_by_their_bonds": {"O to 3 Al": 12, "O to 2 Al and 1 Cu": 6, "O to 2 Al": 2}, "copies_under_a_slab_atom": 3, "it_rebuilds_the_face": "It moves atoms of the slab by up to about 1.8 Å."}, "search": "The learned potential PET-MAD began 18 scans and 40 guesses with the bonds half made, tried tops in 64 further arrangements of the spectators, and refined the lowest. DFT tried 2 of its lowest paths, and a lower one may exist. Moves between sites, of the spectators too, are taken to be faster than the step.", "known_errors": ["Against 15 barriers of small molecules on Ru, Rh, Ir and NiAl, derived from measurements (three are those of functionals that match molecular beams, one of them RPBE), the mean absolute error was 0.41 eV (46% of the mean size) in rev-vdW-DF2, 0.50 (55%) in r²SCAN+rVV10, 0.35 (39%) in optB88-vdW and 0.16 (18%) in RPBE. On average rev-vdW-DF2 put the 7 from the gas 0.56 eV (77%) too low, the 5 splittings on the surface 0.29 eV (31%) too low and the 3 recombinations 0.28 eV (22%) too high. In rev-vdW-DF2, 29 differences between them of over 0.2 eV (0.87 on average) were 58% off, and 86% had the right sign. So rev-vdW-DF2 missed our pass mark (0.2 eV and 25%, with differences under 50% off and 85% right in sign). RPBE met it. Trends between faces are barely tested. No measured case had a halogen, a precursor or a large ligand, or was on Mo or a silicide.", "That check is of clean faces. Among spectators only two values were checked, water's binding among O on Ru and CO's barrier to burning among O on Rh (with 0.44 of a layer, against the measured 0.5), and the mean absolute error was 0.18 eV (20% of the mean size) in rev-vdW-DF2, 0.33 (37%) in r²SCAN+rVV10, 0.18 (21%) in optB88-vdW and 0.27 (30%) in RPBE. These are too few for a pass.", "A lower arrangement may exist. A fragment that is no step's reactant has seldom had such a start.", "Of 161 random states and tops on covered faces, a search twice as long from another seed found one lower by over 0.1 eV for 29 (18%), by 1.12 eV at most, and only a higher one for 25. It found one for 1 of the 2 that had none.", "In 14 random cases with no spin in the narrower cells, VASP's r²SCAN+rVV10 gave the saddles' heights over their two ends within 0.008 eV of this program's on average (1.0% of their mean size), and 0.04 eV at worst."], "outcome": "The top is a saddle that was converged on DFT's forces, with a negative curvature along its mode. DFT relaxations from its two sides gave the structures before and after it. Those could stop at 0.05 eV/Å, so either may be a shelf and no true minimum.", "top_above_the_reactants_eV": {"covered": {"rev-vdW-DF2": 2.04, "r²SCAN+rVV10": 2.05, "optB88-vdW": 2.05, "RPBE": 2.25, "range": "0.21 eV, 10% of their mean size (0.01 eV without RPBE)"}, "clean": {"rev-vdW-DF2": 1.57, "r²SCAN+rVV10": 1.73, "optB88-vdW": 1.54, "RPBE": 1.61}}, "top_above_the_free_molecule_eV": {"covered": {"r²SCAN+rVV10": 0.27, "optB88-vdW": 0.64, "RPBE": 1.92, "signs": "agree"}, "clean": {"rev-vdW-DF2": -0.65, "r²SCAN+rVV10": -0.74, "optB88-vdW": -0.7, "RPBE": -0.12}}, "top_above_the_products_eV": {"covered": {"r²SCAN+rVV10": 1.93, "optB88-vdW": 2.36, "RPBE": 3.01}, "clean": {"rev-vdW-DF2": 0.68, "r²SCAN+rVV10": 0.61, "optB88-vdW": 0.76, "RPBE": 0.72}}, "reaction_energy_eV": {"covered": {"r²SCAN+rVV10": 0.12, "optB88-vdW": -0.31, "RPBE": -0.76, "signs": "differ"}, "clean": {"rev-vdW-DF2": 0.88, "r²SCAN+rVV10": 1.12, "optB88-vdW": 0.78, "RPBE": 0.89}}, "rise_of_the_top_from_the_clean_face_eV": {"r²SCAN+rVV10": 1.02, "optB88-vdW": 1.34, "RPBE": 2.04, "signs": "agree"}, "rates": {"about": "By transition-state theory, at kT/h over the highest in free energy of the top and the two sides, with no tunnelling, diffusion or count of equivalent paths. Where two fragments meet, a constant is per site, and is to be multiplied by both coverages. The adsorbate's atoms vibrate harmonically on a rigid slab, with imaginary modes and those under 50 cm⁻¹ raised to that, which understates the entropy of what is loosely bound. They leave out the layer's own vibrations and the entropy of its arrangements.", "°C": [200, 300, 400], "forward": {"rev-vdW-DF2_zero_point_change_to_the_top_eV": -0.16, "rev-vdW-DF2_prefactor_over_the_top_at_300_°C_per_s": "1.6e+13", "log10_rate_constant_per_s": {"rev-vdW-DF2": [-6.9, -3.3, -0.8], "r²SCAN+rVV10": [-7.0, -3.4, -0.9], "optB88-vdW": [-7.0, -3.4, -0.8], "RPBE": [-9.1, -5.2, -2.4], "range": [2.2, 1.9, 1.6], "range_without_RPBE": [0.1, 0.1, 0.1]}}, "backward": {"rev-vdW-DF2_zero_point_change_to_the_top_eV": -0.02, "rev-vdW-DF2_prefactor_over_the_top_at_300_°C_per_s": "2.4e+12", "log10_rate_constant_per_s": {"rev-vdW-DF2": [-10.0, -6.1, -3.3], "r²SCAN+rVV10": [-8.0, -4.5, -2.0], "optB88-vdW": [-12.6, -8.2, -5.2], "RPBE": [-19.5, -13.9, -10.0], "range": [11.5, 9.4, 8.0], "range_without_RPBE": [4.6, 3.7, 3.2]}}, "from_the_gas": {"about": "Of an ideal gas that is trapped at every collision, and then either leaves or takes this step, on 15 sites a nm². It assumes a free way to where the path begins, which may be a ready hole in the layer, so the real chance may be orders of magnitude lower.", "collisions_per_site_and_s_at_10_Pa": [16000.0, 14000.0, 13000.0], "log10_chance_per_collision_if_the_way_in_is_free": {"rev-vdW-DF2": [-9.4, -8.4, -7.6], "r²SCAN+rVV10": [-5.9, -5.5, -5.1], "optB88-vdW": [-9.8, -8.7, -7.8], "RPBE": [-23.4, -19.9, -17.4], "range": [17.5, 14.4, 12.3], "range_without_RPBE": [3.9, 3.2, 2.7]}}}, "in_rev-vdW-DF2": {"apart": {"C2H2*": "C to 2 Al (×2)", "CHC*": "C to 2 Al; C to 1 Al", "H*": "H to 1 Al and 1 Cu"}, "along_the_path": {"before": {"eV_against_the_top_on_the_structures_mesh": -2.03, "parting_C3–H4_Å": 1.1, "bonded": "C to 2 Al (×2)"}, "top": {"eV_against_the_top_on_the_structures_mesh": 0.0, "parting_C3–H4_Å": 1.74, "bonded": "C to 1 Al (×2); H to 1 Al"}, "after": {"eV_against_the_top_on_the_structures_mesh": -0.54, "parting_C3–H4_Å": 2.69, "bonded": "C to 2 Al; H to 1 Al"}}, "at_the_top": {"bonds_to_the_slab_Å": {"C3–Al(s)": [1.97], "H4–Al(s)": [1.69]}, "own_bonds_Å": {"C1–H2": 1.09, "C1–C3": 1.28}, "bader_charge_e": -1.58, "bader_charges_e": {"C1": -0.52, "H2": 0.11, "C3": -0.64, "H4": -0.53}, "work_function_eV": {"the_layer_alone": 4.49, "with_it": 4.33}, "wavenumbers_cm-1": "487i 171 277 327 441 506 749 791 914 1430 1723 3111", "to_the_nearest_spectators_Å": ["C3–O(l) 2.64", "H4–O(l) 2.85", "C1–O(l) 2.86"], "structure_Å": "C1 0.00 0.00 0.66; H2 0.95 0.15 1.17; C3 -0.76 -1.02 0.49; H4 0.00 -2.54 0.87; Al(s) 0.04 1.05 -1.17; Al(s) -2.09 -1.81 -0.72; Al(s) 0.77 -2.85 -0.60; O(l) -0.64 -2.39 -1.76; O(l) 1.35 -4.58 -0.60; O(l) 1.46 2.07 -0.67"}}, "doubts": ["Some of these results are doubtful; see the notes after them."], "notes_on_the_results": {"doubts": ["C2H2*, with the layer, moves an atom of the slab by about 1.77 Å, so it doesn't simply lie on the face as that was cut.", "In rev-vdW-DF2 1 of 6 starts of C2H2* didn't stay as they were. The lowest of those moved an atom of the surface by 2.4 Å, 0.48 eV above the given state.", "CHC*, with the layer, moves an atom of the slab by about 2.35 Å, so it doesn't simply lie on the face as that was cut.", "CHC* on the clean face moves distant atoms of the slab by up to 0.54 Å, so its energy may include a change of the face itself.", "H*, with the layer, moves an atom of the slab by about 2.19 Å, so it doesn't simply lie on the face as that was cut.", "The top, with the layer, moves an atom of the slab by about 1.79 Å, so it doesn't simply lie on the face as that was cut.", "The top is taken against the reactant's rearranged layer too."]}, "run_times": ["a search for a fragment's layers with the learned potential PET-MAD (120 atoms): 2,505 s on 16 vCPUs (AMD EPYC).", "anneals by molecular dynamics, and relaxations with a learned potential, and not DFT (108 atoms): 103 s on one shared H100.", "relaxations with a learned potential, and not DFT (108 atoms): 1 s on one shared H100.", "rev-vdW-DF2 relaxation of a slab in our DFT code, 5 runs (108 atoms): 88 to 308 s each on 16 vCPUs (AMD EPYC).", "rev-vdW-DF2 single point on a slab in our DFT code, with a search for lower electronic states, 5 runs (108 to 112 atoms): 75 to 296 s each on 16 vCPUs (AMD EPYC, Intel Xeon).", "a search for a fragment's poses with the learned potential PET-MAD (92 atoms): 140 s on 16 vCPUs (AMD EPYC).", "a search for a step's saddles with the learned potential PET-MAD, 2 runs (92 to 112 atoms): 353 to 1,475 s each on 16 vCPUs (AMD EPYC, Intel Xeon).", "a search for a fragment's poses among spectators with the learned potential PET-MAD (112 atoms): 953 s on 16 vCPUs (Intel Xeon).", "rev-vdW-DF2 search for a saddle and its ends in our DFT code, with the learned potential PET-MAD choosing the steps (112 atoms): 1,134 s on 16 vCPUs (AMD EPYC).", "r²SCAN+rVV10 single point on a slab in our DFT code, with a search for lower electronic states, 3 runs (108 to 112 atoms): 141 to 237 s each on 16 vCPUs (AMD EPYC, Intel Xeon).", "optB88-vdW single point on a slab in our DFT code, with a search for lower electronic states, 3 runs (108 to 112 atoms): 47 to 196 s each on 16 vCPUs (AMD EPYC, Intel Xeon).", "RPBE single point on a slab in our DFT code, with a search for lower electronic states, 3 runs (108 to 112 atoms): 40 to 58 s each on 16 vCPUs (AMD EPYC).", "rev-vdW-DF2 force constants of an adsorbate by finite differences in our DFT code (112 atoms): 660 s on 16 vCPUs (AMD EPYC)."]}